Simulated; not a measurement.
{"formula": "Y12SnSi4S28", "space_group": "P1", "property": "electric field gradients and quadrupole couplings", "method": {"name": "r²SCAN", "program": "dft", "known_error": "In our tests on 74 crystals, 83 quadrupole couplings of various elements lay typically 10% from the measured ones, and within 25% four times in five, though small ones can be far off."}, "notes": ["The gradients are for atoms at rest. Vzz is the tensor's principal value of largest size. A coupling is the size of eQVzz/h, for the isotope's tabulated quadrupole moment Q (Stone, IAEA, INDC(NDS)-0833, 2021). A site's number counts its element's sites in the structure's order.", "Spin–orbit coupling is left out, which can move the gradients at and beside Sn. In our tests it moved some heavy elements' by next to nothing, and Bi's in Bi₂Se₃ by over half.", "The remaining notes are on the crystal's structure and ground state.", "The gap in r²SCAN is typically 20 to 30% too narrow, by our tests."], "caution": "Some of these results are doubtful; see the notes after them.", "structure": {"cell": {"a": 9.852, "b": 11.456, "c": 11.383, "alpha": 120.12, "beta": 115.61, "gamma": 90.01}, "sites": [["Y", "1a", 0, 0, 0], ["Y", "1a", -0.0003, 0.5346, 0.02], ["Y", "1a", 0.0909, 0.821, 0.5885], ["Y", "1a", 0.1038, 0.3024, 0.6087], ["Y", "1a", 0.2135, 0.9355, 0.3634], ["Y", "1a", 0.2386, 0.4638, 0.3782], ["Y", "1a", 0.5014, 0.0505, 0.1004], ["Y", "1a", 0.5195, 0.5811, 0.112], ["Y", "1a", 0.6417, 0.211, 0.8691], ["Y", "1a", 0.6484, 0.6973, 0.8915], ["Y", "1a", 0.7305, 0.5067, 0.4656], ["Y", "1a", 0.7418, 0.9831, 0.457], ["Sn", "1a", 0.8707, 0.2287, 0.2383], ["Si", "1a", 0.2014, 0.7518, 0.8961], ["Si", "1a", 0.2056, 0.2632, 0.9161], ["Si", "1a", 0.536, 0.3427, 0.5693], ["Si", "1a", 0.5367, 0.8466, 0.5737], ["S", "1a", 0.0199, 0.4698, 0.4844], ["S", "1a", 0.0354, 0.0056, 0.503], ["S", "1a", 0.1233, 0.1594, 0.3305], ["S", "1a", 0.1251, 0.6667, 0.336], ["S", "1a", 0.2014, 0.5718, 0.9019], ["S", "1a", 0.2044, 0.0759, 0.9092], ["S", "1a", 0.2805, 0.9379, 0.1245], ["S", "1a", 0.2931, 0.453, 0.1408], ["S", "1a", 0.3388, 0.7831, 0.807], ["S", "1a", 0.3552, 0.2986, 0.8387], ["S", "1a", 0.3914, 0.4565, 0.6531], ["S", "1a", 0.3963, 0.9648, 0.6596], ["S", "1a", 0.451, 0.8047, 0.3459], ["S", "1a", 0.4511, 0.3054, 0.3426], ["S", "1a", 0.5314, 0.1546, 0.56], ["S", "1a", 0.5417, 0.6672, 0.5834], ["S", "1a", 0.6071, 0.8225, 0.1408], ["S", "1a", 0.6246, 0.3, 0.1414], ["S", "1a", 0.7096, 0.4898, 0.9823], ["S", "1a", 0.7093, 0.9869, 0.9843], ["S", "1a", 0.7628, 0.4869, 0.7103], ["S", "1a", 0.7643, 0.9914, 0.7161], ["S", "1a", 0.7739, 0.6973, 0.3974], ["S", "1a", 0.7754, 0.1937, 0.3983], ["S", "1a", 0.9631, 0.787, 0.0718], ["S", "1a", 0.9673, 0.2744, 0.0883], ["S", "1a", 0.9775, 0.2671, 0.7765], ["S", "1a", 0.9766, 0.7544, 0.7484]], "relaxed_in": "r²SCAN", "starting_structure": "a guess, made by putting other elements into another crystal's structure, and relaxing or resizing it with learned potentials"}, "values": {"sites": {"Y1": {"Vzz_1e21_V_per_m2": -4.84, "asymmetry": 0.46}, "Y2": {"Vzz_1e21_V_per_m2": -5.55, "asymmetry": 0.5}, "Y3": {"Vzz_1e21_V_per_m2": -5.23, "asymmetry": 0.74}, "Y4": {"Vzz_1e21_V_per_m2": -4.54, "asymmetry": 0.63}, "Y5": {"Vzz_1e21_V_per_m2": 5.35, "asymmetry": 0.99}, "Y6": {"Vzz_1e21_V_per_m2": -5.56, "asymmetry": 0.5}, "Y7": {"Vzz_1e21_V_per_m2": -5.53, "asymmetry": 0.44}, "Y8": {"Vzz_1e21_V_per_m2": -5.24, "asymmetry": 0.77}, "Y9": {"Vzz_1e21_V_per_m2": -6.35, "asymmetry": 0.33}, "Y10": {"Vzz_1e21_V_per_m2": 5.34, "asymmetry": 0.91}, "Y11": {"Vzz_1e21_V_per_m2": -5.64, "asymmetry": 0.57}, "Y12": {"Vzz_1e21_V_per_m2": -5.37, "asymmetry": 0.97}, "Sn": {"Vzz_1e21_V_per_m2": 1.76, "asymmetry": 0.39}, "Si1": {"Vzz_1e21_V_per_m2": -1.3, "asymmetry": 0.38}, "Si2": {"Vzz_1e21_V_per_m2": -0.93, "asymmetry": 0.78}, "Si3": {"Vzz_1e21_V_per_m2": -0.92, "asymmetry": 0.33}, "Si4": {"Vzz_1e21_V_per_m2": -0.59, "asymmetry": 0.54}, "S1": {"Vzz_1e21_V_per_m2": 7.51, "asymmetry": 0.28, "Vzz_axis": "towards a neighbouring Sn", "isotope": "33S", "quadrupole_coupling_size_MHz": 12.6, "highest_NQR_line_MHz": 6.38}, "S2": {"Vzz_1e21_V_per_m2": -3.45, "asymmetry": 0.76, "Vzz_axis": "at 69° to its shortest bond (to Y)", "isotope": "33S", "quadrupole_coupling_size_MHz": 5.79, "highest_NQR_line_MHz": 3.16}, "S3": {"Vzz_1e21_V_per_m2": 7.77, "asymmetry": 0.53, "Vzz_axis": "towards a neighbouring Sn", "isotope": "33S", "quadrupole_coupling_size_MHz": 13.0, "highest_NQR_line_MHz": 6.82}, "S4": {"Vzz_1e21_V_per_m2": -4.27, "asymmetry": 0.74, "Vzz_axis": "at 70° to its shortest bond (to Y)", "isotope": "33S", "quadrupole_coupling_size_MHz": 7.16, "highest_NQR_line_MHz": 3.89}, "S5": {"Vzz_1e21_V_per_m2": 9.81, "asymmetry": 0.04, "Vzz_axis": "along b (towards a neighbouring Si)", "isotope": "33S", "quadrupole_coupling_size_MHz": 16.5, "highest_NQR_line_MHz": 8.23}, "S6": {"Vzz_1e21_V_per_m2": 9.92, "asymmetry": 0.04, "Vzz_axis": "along b (towards a neighbouring Si)", "isotope": "33S", "quadrupole_coupling_size_MHz": 16.7, "highest_NQR_line_MHz": 8.33}, "S7": {"Vzz_1e21_V_per_m2": 10.3, "asymmetry": 0.11, "Vzz_axis": "towards a neighbouring Si", "isotope": "33S", "quadrupole_coupling_size_MHz": 17.3, "highest_NQR_line_MHz": 8.68}, "S8": {"Vzz_1e21_V_per_m2": 9.32, "asymmetry": 0.23, "Vzz_axis": "towards a neighbouring Si", "isotope": "33S", "quadrupole_coupling_size_MHz": 15.6, "highest_NQR_line_MHz": 7.89}, "S9": {"Vzz_1e21_V_per_m2": 9.59, "asymmetry": 0.2, "Vzz_axis": "towards a neighbouring Si", "isotope": "33S", "quadrupole_coupling_size_MHz": 16.1, "highest_NQR_line_MHz": 8.1}, "S10": {"Vzz_1e21_V_per_m2": 9.95, "asymmetry": 0.21, "Vzz_axis": "towards a neighbouring Si", "isotope": "33S", "quadrupole_coupling_size_MHz": 16.7, "highest_NQR_line_MHz": 8.41}, "S11": {"Vzz_1e21_V_per_m2": 9.58, "asymmetry": 0.05, "Vzz_axis": "towards a neighbouring Si", "isotope": "33S", "quadrupole_coupling_size_MHz": 16.1, "highest_NQR_line_MHz": 8.04}, "S12": {"Vzz_1e21_V_per_m2": 9.8, "asymmetry": 0.22, "Vzz_axis": "towards a neighbouring Si", "isotope": "33S", "quadrupole_coupling_size_MHz": 16.4, "highest_NQR_line_MHz": 8.29}, "S13": {"Vzz_1e21_V_per_m2": 10.2, "asymmetry": 0.23, "Vzz_axis": "towards a neighbouring Si", "isotope": "33S", "quadrupole_coupling_size_MHz": 17.1, "highest_NQR_line_MHz": 8.63}, "S14": {"Vzz_1e21_V_per_m2": 9.07, "asymmetry": 0.13, "Vzz_axis": "towards a neighbouring Si", "isotope": "33S", "quadrupole_coupling_size_MHz": 15.2, "highest_NQR_line_MHz": 7.63}, "S15": {"Vzz_1e21_V_per_m2": 9.23, "asymmetry": 0.07, "Vzz_axis": "along b (towards a neighbouring Si)", "isotope": "33S", "quadrupole_coupling_size_MHz": 15.5, "highest_NQR_line_MHz": 7.75}, "S16": {"Vzz_1e21_V_per_m2": 9.46, "asymmetry": 0.08, "Vzz_axis": "along b (towards a neighbouring Si)", "isotope": "33S", "quadrupole_coupling_size_MHz": 15.9, "highest_NQR_line_MHz": 7.95}, "S17": {"Vzz_1e21_V_per_m2": -3.56, "asymmetry": 0.75, "Vzz_axis": "at 68° to its shortest bond (to Y)", "isotope": "33S", "quadrupole_coupling_size_MHz": 5.98, "highest_NQR_line_MHz": 3.26}, "S18": {"Vzz_1e21_V_per_m2": 7.62, "asymmetry": 0.3, "Vzz_axis": "towards a neighbouring Sn", "isotope": "33S", "quadrupole_coupling_size_MHz": 12.8, "highest_NQR_line_MHz": 6.48}, "S19": {"Vzz_1e21_V_per_m2": -4.1, "asymmetry": 0.72, "Vzz_axis": "at 71° to its shortest bond (to Y)", "isotope": "33S", "quadrupole_coupling_size_MHz": 6.88, "highest_NQR_line_MHz": 3.73}, "S20": {"Vzz_1e21_V_per_m2": 7.94, "asymmetry": 0.45, "Vzz_axis": "towards a neighbouring Sn", "isotope": "33S", "quadrupole_coupling_size_MHz": 13.3, "highest_NQR_line_MHz": 6.89}, "S21": {"Vzz_1e21_V_per_m2": 9.82, "asymmetry": 0.2, "Vzz_axis": "towards a neighbouring Si", "isotope": "33S", "quadrupole_coupling_size_MHz": 16.5, "highest_NQR_line_MHz": 8.29}, "S22": {"Vzz_1e21_V_per_m2": 9.52, "asymmetry": 0.06, "Vzz_axis": "towards a neighbouring Si", "isotope": "33S", "quadrupole_coupling_size_MHz": 16.0, "highest_NQR_line_MHz": 7.99}, "S23": {"Vzz_1e21_V_per_m2": -4.23, "asymmetry": 0.8, "Vzz_axis": "at 70° to its shortest bond (to Y)", "isotope": "33S", "quadrupole_coupling_size_MHz": 7.1, "highest_NQR_line_MHz": 3.91}, "S24": {"Vzz_1e21_V_per_m2": 7.52, "asymmetry": 0.53, "Vzz_axis": "towards a neighbouring Sn", "isotope": "33S", "quadrupole_coupling_size_MHz": 12.6, "highest_NQR_line_MHz": 6.6}, "S25": {"Vzz_1e21_V_per_m2": -3.46, "asymmetry": 0.88, "Vzz_axis": "at 73° to its shortest bond (to Y)", "isotope": "33S", "quadrupole_coupling_size_MHz": 5.81, "highest_NQR_line_MHz": 3.26}, "S26": {"Vzz_1e21_V_per_m2": 7.46, "asymmetry": 0.27, "Vzz_axis": "towards a neighbouring Sn", "isotope": "33S", "quadrupole_coupling_size_MHz": 12.5, "highest_NQR_line_MHz": 6.33}, "S27": {"Vzz_1e21_V_per_m2": 9.91, "asymmetry": 0.28, "Vzz_axis": "towards a neighbouring Si", "isotope": "33S", "quadrupole_coupling_size_MHz": 16.6, "highest_NQR_line_MHz": 8.42}, "S28": {"Vzz_1e21_V_per_m2": 9.58, "asymmetry": 0.2, "Vzz_axis": "towards a neighbouring Si", "isotope": "33S", "quadrupole_coupling_size_MHz": 16.1, "highest_NQR_line_MHz": 8.09}}}, "ground_state": {"method": "r²SCAN", "program": "dft", "energy_above_hull_meV_per_atom": 5, "magnetic_order": "none"}, "notes_on_the_results": {"notes": ["By Löwdin's projections, S10's p orbital along the axis of Vzz holds 1.38 electrons, and the two across it 1.66 each on average; S13's p orbital along the axis of Vzz holds 1.37 electrons, and the two across it 1.67 each on average; S7's p orbital along the axis of Vzz holds 1.37 electrons, and the two across it 1.65 each on average. These counts move charge from anions to cations, so they compare only between sites with like neighbours, and to about 0.03 electron. In our tests such counts followed large changes of a gradient, but not always those of about 10%.", "Where the asymmetry is near 1, Vzz's sign and axis say little."]}, "run_times": {"this_property": ["r²SCAN single point with electric field gradients (45 atoms, 48 k-points): 43 s on 16 vCPUs (AMD EPYC).", "r²SCAN single point (45 atoms, 48 k-points): 71 s on 16 vCPUs (AMD EPYC).", "Together these used 30 vCPU-minutes."]}}